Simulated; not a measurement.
{"formula": "MnPd5Zn6", "space_group": "Immm", "property": "orbital make-up of the electronic states", "method": {"name": "r²SCAN, with Löwdin's projections of the states", "program": "our DFT code", "known_error": "In our tests on 61 crystals, our DFT code and VASP agreed within 0.05 eV on a centre and 1 point on a share nine times in ten, but another choice of orbitals often changes a share by 10 to 60% of itself, and typically moves a centre by 0.1 eV, or by 0.3 for an early metal's d and 0.7 for a metal's p."}, "notes": ["Our DFT code projects the states on free atoms' orbitals, made orthogonal by Löwdin's method, and our own script averages over energy, so counts and shares are approximate.", "A shell's centre is the mean energy of the middle 80% of its filled states, over all its element's atoms, and its marks are the means around their 10% and 90% points. Its count includes its share of the bonds, so a formally empty shell has one too.", "In our tests against measurement (in arXiv:1505.05245 and arXiv:2007.11150), r²SCAN put the d states of Zn and Cd 1.6 to 3.2 eV too high.", "Energies are from the Fermi level, and states are counted down to −12 eV, or −17 for Zn 3d. A shell may have gaps between its marks, so its centre is a mean and needn't be a level. Weight in a distant band can pull a mark far out, and the centre too.", "Densities of states are of both spins, and are converged to about 5%, except beside narrow peaks and in dips. Those at the Fermi level are averaged over about 0.1 eV, so beside a steep edge they take in its tail.", "The remaining notes are on the crystal's structure and ground state.", "r²SCAN can give a metal moments that are too large, or that the real one lacks, and can choose the wrong order."], "caution": "Some of these results are doubtful; see the notes after them.", "values": {"filled_shells": {"Mn 3d": {"electrons_per_atom": 5.6, "centre_eV": -3.31, "lower_mark_eV": -5.0, "upper_mark_eV": -1.5}, "Pd 4d": {"electrons_per_atom": 9.6, "centre_eV": -3.38, "lower_mark_eV": -5.5, "upper_mark_eV": -2.0}, "Zn 3d": {"electrons_per_atom": 10.0, "centre_eV": -7.53, "lower_mark_eV": -7.9, "upper_mark_eV": -6.8}}, "states_at_the_fermi_level_per_eV_per_atom": 0.26, "mean_states_per_eV_per_atom_in_ranges_from_the_fermi_level": {"−1.5 to 0 eV": 0.3, "−0.3 to 0 eV": 0.26, "0 to 0.3 eV": 0.28, "0 to 1.5 eV": 0.36}, "shares_at_the_fermi_level_percent": {"Pd 4d": 20, "Mn 3d": 14, "Zn 3d": 1, "the rest": 65}, "states_at_the_fermi_level_per_eV_per_atom_of_its_element": {"Mn 3d": 0.44, "Pd 4d": 0.12, "Zn 3d": 0.007}}, "structure": {"cell": {"a": 4.027, "b": 6.918, "c": 12.098}, "sites": [["Mn", "2a", 0, 0, 0], ["Pd", "2d", 0.5, 0, 0.5], ["Pd", "4i", 0, 0, 0.3282], ["Pd", "4j", 0.5, 0, 0.155], ["Zn", "4h", 0, 0.2359, 0.5], ["Zn", "8l", 0, 0.2576, 0.17]], "relaxed_in": "r²SCAN", "starting_structure": "a calculated one from the Alexandria database"}, "ground_state": {"method": "r²SCAN", "program": "our DFT code", "energy_above_hull_meV_per_atom": 7, "magnetic_order": "ferromagnetic", "kind_of_order_is_decided_in_this_method": false}, "notes_on_the_results": {"notes": ["Within 1.5 eV of the Fermi level the density of states, per eV and atom and averaged over about 0.1 eV, is highest (0.43) at +1.15 eV. Within 1.5 eV of the Fermi level it is lowest (0.25) at −0.15 eV.", "The rest of the states lies in shells that aren't named, such as most elements' outer s, or in no orbital, as between the atoms. At the Fermi level it is so large that the named shells are a poor description. Most metals' empty p shells aren't projected on, so their neighbours' counts and shares take in part of that weight.", "The remaining notes are on the crystal's structure and ground state.", "The magnetic order is undecided, since the lowest states are too close to rank with confidence."]}, "run_times": {"this_property": ["Our DFT code, r²SCAN single point with density of states (12 atoms, 9×9×9 k-mesh, 17×17×17 k-mesh for the density of states, spin-polarised): 1.7 min on 16 vCPUs (AMD EPYC)."]}}